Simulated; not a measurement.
{"formula": "C10H28Cl4P4Si", "space_group": "P-1", "property": "relaxed structure and formation energy", "method": {"name": "r²SCAN+rVV10", "program": "dft", "known_error": "On molecular and organic crystals with hydrogen in our tests, none with a Hubbard U, it put 14 formation energies 0.1 eV per atom below their measured enthalpies, and made volumes 5% too small, on average. Its competing phases and elements may have used any of our builds. Put on one zero, their energies agreed within 0.13 meV per atom in nine of ten, but about one magnetic run in fifty ended in another state."}, "notes": ["A learned potential took the relaxation's first steps, and DFT finished it. No distortion of lower symmetry was looked for, except any that an order of spins or orbitals brings, so the crystal may be unstable against one.", "The hull is built from a list of measured and predicted phases of these elements, in the same method. Most of those were relaxed by a learned potential and then loosely by DFT, which in a few left the potential's cell as it was.", "The formation energy leaves out zero-point energy, which matters with so much hydrogen.", "The cohesive energy is relative to free atoms, and not to free molecules.", "The groups are judged by their atoms' distances, and leave out bonds to metals.", "A label such as C1 counts that element's sites, in the structure's order.", "Our list of phases has no other structure of this formula, so none was compared.", "In a crystal of molecules, the gap in r²SCAN+rVV10 was typically 35 to 45% narrower than by G₀W₀ in our tests."], "values": {"formation_energy_eV_per_atom": -0.326, "energy_above_hull_meV_per_atom": 34, "cohesive_energy_eV_per_atom": 3.87, "band_gap_eV": 3.78, "gap_is_direct": false, "least_direct_gap_eV": 3.84, "density_g_per_cm3": 1.46, "volume_Å3_per_atom": 10.73, "magnetic_order": "none", "covalent_groups_of_non_metals_per_formula_unit": {"C10H28Cl4P4Si": 1}, "dimensions_of_bonding": 0, "is_polar": false, "nearest_neighbours_Å": {"C–H": 1.09, "C–P": 1.8, "Si–Cl": 2.23}, "neighbours": {"Si": "4 Cl (2 at 2.23 and 2 at 2.24 Å) and 2 P at 2.35 Å [SiCl₄P₂ octahedron]", "C1, C2, C4 and C5": "3 H at 1.09 Å and 1 P at 1.80 to 1.84 Å", "C3": "2 H at 1.09 Å (107° apart) and 2 P at 1.81 and 1.87 Å (P–C–P 114°)", "P1": "3 C (1 at 1.80 and 2 at 1.81 Å) and 1 Si at 2.35 Å", "P2": "3 C (2 at 1.84 and 1 at 1.87 Å)", "H1, H2, H3, H4, H5, H6, H7, H8, H9, H10, H11, H12, H13 and H14": "1 C at 1.09 Å", "Cl1 and Cl2": "1 Si at 2.23 to 2.24 Å"}, "lowest_mixture_of_other_formulas": [{"formula": "C4H12PCl", "space_group": "P6_3mc", "share_of_atoms": 0.836, "formation_energy_eV_per_atom": -0.318, "structure_is_by_analogy": true}, {"formula": "SiCH2Cl2", "space_group": "P-1", "share_of_atoms": 0.116, "formation_energy_eV_per_atom": -0.797}, {"formula": "P", "share_of_atoms": 0.039}, {"formula": "C", "share_of_atoms": 0.006}, {"formula": "SiC", "space_group": "P6_3mc", "share_of_atoms": 0.004, "formation_energy_eV_per_atom": -0.324, "structure_is_from": "the Materials Project"}], "energy_above_that_mixture_meV_per_atom": 34}, "measured": ["Measured at 100 K: a = 6.717 Å, b = 8.697 Å, c = 8.915 Å, α = 91.05°, β = 89.75° and γ = 93.33° (Inorganic Chemistry, 2013; COD 4334667). The relaxed volume is 3.0% smaller. In the measured cell, the relaxed fractional coordinates put every atom but H within 0.12 Å of its measured place, and every H within 0.22 Å. A measured place of H is often rough, above all where it was found with X-rays, which hardly see H and put it too near the atom that it is bonded to.", "Measured: volume 11.06 Å³/atom (100 K, diffraction)."], "structure": {"cell": {"a": 6.585, "b": 8.539, "c": 8.982, "alpha": 89.91, "beta": 89.89, "gamma": 92.82}, "sites": [["Si", "1a", 0, 0, 0], ["C", "2i", -0.0193, 0.3613, 0.1754], ["C", "2i", 0.1863, 0.3405, 0.5517], ["C", "2i", 0.2753, 0.1573, 0.3009], ["C", "2i", 0.3536, 0.315, 0.0209], ["C", "2i", 0.4289, 0.7799, 0.4784], ["P", "2i", 0.1568, 0.2126, 0.1282], ["P", "2i", 0.3872, 0.3253, 0.411], ["H", "2i", 0.0462, 0.3771, 0.5006], ["H", "2i", 0.099, 0.6047, 0.9248], ["H", "2i", 0.0659, 0.463, 0.2215], ["H", "2i", 0.1308, 0.685, 0.7442], ["H", "2i", 0.1553, 0.2295, 0.6101], ["H", "2i", 0.1658, 0.0848, 0.366], ["H", "2i", 0.2367, 0.4295, 0.6326], ["H", "2i", 0.293, 0.3453, 0.9123], ["H", "2i", 0.3113, 0.825, 0.5503], ["H", "2i", 0.3572, 0.6979, 0.3991], ["H", "2i", 0.3977, 0.0826, 0.2682], ["H", "2i", 0.4032, 0.4207, 0.0816], ["H", "2i", 0.4813, 0.2401, 0.0047], ["H", "2i", 0.4973, 0.1231, 0.5837], ["Cl", "2i", 0.1489, 0.8247, 0.1426], ["Cl", "2i", 0.2549, 0.9942, 0.8356]], "relaxed_in": "r²SCAN+rVV10", "before_relaxation": {"source": "a calculated one from the Materials Project", "space_group": "P-1", "cell": {"a": 7.07, "b": 9.189, "c": 9.263, "alpha": 92.63, "beta": 91.09, "gamma": 93.73}, "sites": [["Si", "1a", 0, 0, 0], ["C", "2i", 0.0054, 0.3499, 0.1752], ["C", "2i", 0.1993, 0.3384, 0.5484], ["C", "2i", 0.2765, 0.163, 0.298], ["C", "2i", 0.3478, 0.2987, 0.0258], ["C", "2i", 0.4443, 0.7761, 0.4813], ["P", "2i", 0.1629, 0.2065, 0.1282], ["P", "2i", 0.385, 0.3215, 0.4122], ["H", "2i", 0.0693, 0.3741, 0.498], ["H", "2i", 0.0695, 0.6211, 0.9233], ["H", "2i", 0.0897, 0.4459, 0.2224], ["H", "2i", 0.099, 0.6898, 0.7478], ["H", "2i", 0.1655, 0.2356, 0.6018], ["H", "2i", 0.1717, 0.0991, 0.3594], ["H", "2i", 0.2514, 0.4225, 0.6303], ["H", "2i", 0.2861, 0.329, 0.9225], ["H", "2i", 0.3329, 0.8156, 0.5512], ["H", "2i", 0.3786, 0.6974, 0.3994], ["H", "2i", 0.3902, 0.0918, 0.2686], ["H", "2i", 0.4033, 0.397, 0.0892], ["H", "2i", 0.4626, 0.2266, 0.0042], ["H", "2i", 0.4886, 0.1313, 0.5743], ["Cl", "2i", 0.1414, 0.842, 0.1356], ["Cl", "2i", 0.2305, 0.9871, 0.8379]]}}, "notes_on_the_results": {"notes": ["Through its 4 Cl, Si shares no corner. Through its 3 C, each P shares a corner with 1 P (P–C–P 114°).", "The strongest bonds, judged by their lengths, form separate SiC₁₀P₄H₂₈Cl₄ groups, and the shortest contact between those is H–H at 2.21 Å. Between atoms other than H it is C–Cl at 3.57 Å.", "The formation energy is relative to diamond Si, graphite, black P (measured enthalpies usually start from red P or else from white P, which lies higher), H₂ molecules and Cl₂ molecules.", "The relaxed crystal is itself among the listed phases, one from the Materials Project, and the Materials Project or the COD lists a sample in its space group.", "No moments survive from a start with parallel spins.", "The band gap is indirect, from Γ to a point near k = (0.17, −0.45, 0.25). The least direct gap lies at a point near k = (0.18, −0.37, 0.21). Here k is in the reciprocal axes of the conventional cell."]}, "run_times": {"relaxation_and_ground_state": ["The learned potential PET-MAD, first guess at the structure, which DFT may not use (47 atoms): 17 s on 4 vCPUs (Intel Xeon).", "r²SCAN+rVV10 single point (47 atoms, 24 k-points, spin-polarised): 9 s on 16 vCPUs (AMD EPYC).", "r²SCAN+rVV10 relaxation, 2 runs (47 atoms): 14 s (90 k-points, 2 steps) and 49 s (24 k-points, 12 steps) on 16 vCPUs.", "r²SCAN+rVV10 single point with band energies, 3 runs (47 atoms, 24 k-points): from 10 s (bands at 85 k-points) to 13 s (bands at 30 k-points) on 16 vCPUs, summing to 34 s.", "Together these used 29 vCPU-minutes."]}}